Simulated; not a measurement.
{"formula": "C8H7CoN3O2S2", "space_group": "P-1", "property": "Bader charges", "method": {"name": "r²SCAN+rVV10, with Bader's analysis of the density", "program": "our DFT code", "known_error": "In our tests on over 100 crystals, our DFT code's and VASP's mean charges of an element differed by 0.01 e in the median, and by about 0.3 e at most, in perchlorates, where our DFT code's match a calculation with all the electrons."}, "notes": ["Sites are numbered by element in the order of the structure's list, and are given only where an element's atoms differ by 0.05 e or more.", "A Bader charge is not an oxidation state: in a salt it's usually smaller, and in an alloy it also counts how the atoms share the space.", "Our own script averages the atoms' charges, and gives any maximum of the density on a bond between two like atoms of a non-metal or metalloid to those atoms.", "The remaining notes are on the crystal's structure and ground state.", "Without a U, the gap in r²SCAN+rVV10 of a compound with moments on an open d shell can be several times too narrow.", "r²SCAN+rVV10 can choose the wrong magnetic order, or give one to a crystal that really has none."], "caution": "The crystal's structure or ground state is in some doubt; see the notes after the results.", "structure": {"cell": {"a": 7.373, "b": 8.242, "c": 10.074, "alpha": 71.74, "beta": 68.83, "gamma": 79.08}, "sites": [["Co", "2i", 0.1284, 0.1559, -0.0073], ["C", "2i", 0.0498, 0.8188, 0.3508], ["C", "2i", 0.1137, 0.7024, 0.4588], ["C", "2i", 0.1697, 0.5455, 0.8504], ["C", "2i", 0.2402, 0.5597, 0.426], ["C", "2i", 0.2376, 0.6666, 0.1767], ["C", "2i", 0.3068, 0.5457, 0.281], ["C", "2i", 0.405, 0.2926, 0.5122], ["C", "2i", 0.4779, 0.0499, 0.1418], ["O", "2i", 0.0313, 0.9094, 0.1147], ["O", "2i", 0.2856, 0.4456, 0.5387], ["N", "2i", 0.1083, 0.7972, 0.2134], ["N", "2i", 0.1567, 0.3983, 0.8777], ["N", "2i", 0.3794, 1.0422, 0.8831], ["H", "2i", 0.0637, 0.7184, 0.5696], ["H", "2i", 0.0503, 0.0694, 0.6337], ["H", "2i", 0.2777, 0.6639, 0.0629], ["H", "2i", 0.3415, 0.2277, 0.462], ["H", "2i", 0.4082, 0.4412, 0.2479], ["H", "2i", 0.4486, 0.6765, 0.5611], ["H", "2i", 0.4082, 0.2129, 0.6203], ["S", "2i", 0.1907, 0.7494, 0.8167], ["S", "2i", 0.2792, 0.1793, 0.1731]], "relaxed_in": "r²SCAN+rVV10", "starting_structure": "a measured one from the Crystallography Open Database"}, "values": {"mean_charges_e": {"Co": 1.34, "C": 0.39, "O": -0.94, "N": -1.2, "H": 0.1, "S": 0.15}, "charges_of_unlike_sites_e": {"C1": 0.45, "C2": 0.03, "C3": 0.55, "C4": 0.61, "C5": 0.47, "C6": 0.03, "C7": 0.41, "C8": 0.56, "O1": -0.73, "O2": -1.15, "N1": -0.78, "N2": -1.42, "N3": -1.41, "H1": 0.12, "H2": 0.13, "H3": 0.16, "H4": 0.04, "H5": 0.12, "H6": 0.07, "H7": 0.09}, "mean_basin_volumes_Å3": {"Co": 9.8, "C": 10.2, "O": 12.5, "N": 15.4, "H": 6.1, "S": 27.8}}, "ground_state": {"method": "r²SCAN+rVV10", "program": "our DFT code", "energy_above_hull_meV_per_atom": 362, "magnetic_order": "antiferromagnetic"}, "notes_on_the_results": {"notes": ["The basins leave out 3% of the cell, where the density is under 0.001 electrons per bohr³.", "The remaining notes are on the crystal's structure and ground state.", "The crystal's relaxation moved far from the starting structure.", "Its volume ends 6% smaller and its cell's a ends 6% shorter than in the measured structure from which it began. The calculation leaves out thermal and zero-point expansion."]}, "run_times": {"this_property": ["Our DFT code, r²SCAN+rVV10 single point with Bader charges (92 atoms, 48 k-points, spin-polarised): 6.5 min on 16 vCPUs (AMD EPYC)."]}}